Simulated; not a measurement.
{"formula": "Sc2Zr3Co2", "space_group": "C2/m", "property": "magnetic ground state among collinear orders", "method": {"name": "r²SCAN", "program": "dft", "known_error": "On metals of V to Ni other than oxides and halides in our tests, it told rightly whether a magnet has a net moment or is an antiferromagnet in 82 of 96, made strong magnets' net moments 14% too large on average, and gave moments to 13 of 22 that have no magnetic order. Its competing phases and elements may have used any of our builds. Put on one zero, their energies agreed within 0.13 meV per atom in nine of ten, but about one magnetic run in fifty ended in another state."}, "notes": ["The moments are spins alone, and a site's is that within a sphere whose radius is about 0.4 of its atom's shortest bond.", "r²SCAN puts the magnetic metals Cr, Fe and Co too low in energy beside many of their compounds, so one that has been made can seem unstable, most of all where that element is among its competing phases.", "Plain r²SCAN's moments in the antiferromagnetic metals that we tested were about right where the measured ones are large, but 1 to 2 μB too high where those are about 2 μB or less. Plain r²SCAN also gives moments, small or large, to many metals that have no magnetic order."], "caution": "Some of these results are doubtful; see the notes after them.", "values": {"magnetic_order": "antiferromagnetic", "kind_of_order_is_decided_in_this_method": true, "net_moment_μB_per_formula_unit": 0.0, "site_moments_μB": {"Sc": [0.03, -0.03], "Co": [1.05, -1.05]}, "list_of_orders": [{"order": "the ground state's order (spins opposed in none of the Co–Co pairs at 3.29 Å, all at 4.15 Å, none at 4.26 Å and all at 5.20 Å)", "energy_meV_per_magnetic_atom": -12.4}, {"order": "spins opposed in none of the Co–Co pairs at 3.29 Å, all at 4.15 Å, all at 4.26 Å and none at 5.20 Å", "energy_meV_per_magnetic_atom": -8.6}, {"order": "parallel spins", "energy_meV_per_magnetic_atom": 0}, {"order": "spins opposed in none of the Co–Co pairs at 3.29 Å, none at 4.15 Å, all at 4.26 Å and all at 5.20 Å", "energy_meV_per_magnetic_atom": 6.1}, {"order": "spins opposed in all of the Co–Co pairs at 3.29 Å, all at 4.15 Å, half at 4.26 Å and half at 5.20 Å (0.8 μB on Co)", "energy_meV_per_magnetic_atom": 27}]}, "structure": {"cell": {"a": 11.267, "b": 3.284, "c": 8.291, "beta": 115.37}, "sites": [["Sc", "4i", 0.3426, 0, 0.1893], ["Zr", "2a", 0, 0, 0], ["Zr", "4i", 0.1163, 0, 0.4383], ["Co", "4i", 0.3289, 0, 0.7639]], "relaxed_in": "r²SCAN", "starting_structure": "a calculated one from the Alexandria database"}, "ground_state": {"method": "r²SCAN", "program": "dft", "energy_above_hull_meV_per_atom": 61}, "notes_on_the_results": {"notes": ["By their coarse meshes of k-points, the list's energies can be several meV off.", "Spins are parallel out to 3.28 Å, and opposed in all of the Co–Co pairs at 4.15 Å and in none at 4.28 Å. The spins form (001) layers 3.5 to 4.0 Å apart, two up and two down.", "This is the lowest state found from 14 collinear starts. The list's distances and energies, per Co, are from rougher runs with fewer k-points, on the structure relaxed from parallel spins. With the two compared states relaxed and with the full k-points, this state lies 15.1 meV per Co below parallel spins. The list leaves out further states, from +7.1 up."]}}